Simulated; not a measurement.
{"formula": "Sr2ZnSbN", "space_group": "P2_1/m", "property": "band gap's change with temperature", "method": {"name": "the non-adiabatic theory of Allen, Heine and Cardona, with r²SCAN's electrons and harmonic phonons from displaced atoms in a supercell, and a learned potential's thermal expansion", "program": "VASP 6.6.1, with our DFT code for the Born charges, the electronic permittivity and the expansion's effect on the gap; UPET 0.3.1 for the learned potentials; phonopy 4.13.0 to test the phonons; and our own scripts for the force constants, the longest polar waves, Fröhlich's estimate and the expansion", "known_error": "In our tests on tetrahedral group IV, III–V and II–VI semiconductors, 12 slopes near 300 K were typically 12% off measurement, mostly too gentle, and 15 zero-point shifts 40% off (most against the values in Miglio et al., arXiv:2011.12765), mostly too large in size, but other crystals may err far more: in LiH the method missed nearly all of the gap's measured fall from 0 to 300 K."}, "notes": ["Each shift, and each change of the cell, is from the static crystal, whose atoms are at rest. A band edge's shift is positive upward in energy. The edges' wave vectors are the ground state's, and a real or warm crystal may order its valleys otherwise. Excitons, spin–orbit coupling and the phonons' anharmonicity are left out.", "The thermal expansion is by the quasi-harmonic approximation to first order, in the learned potential PET-OMAD, on a structure that the potential relaxed and DFT didn't. Its strains are put on the cell that is given, and DFT gives their effect on the gap.", "Such potentials' expansions are typically 10 to 20% off measurement, and sometimes far more, and they often err on which axis expands more.", "The phonons were calculated in one supercell, of 80 atoms and with one wave vector for its electrons, and interpolated to a mesh of 12×20×8, with a correction for longer polar waves.", "A broadening of the levels by 20 meV leaves the polar phonons' part of the slope unsure by about 20%, and usually too steep.", "With Sb, spin–orbit coupling can change an edge and its shift.", "The vibrations are calculated without rVV10, in the cell that was relaxed with it.", "Fröhlich's binding, αħω, is what the field of the polar phonons alone would give a carrier at its band edge, and is only for comparison. Its mass is the square of the mean of √m over directions and over the edge's bands, a polar phonon's energy from the edge.", "A band edge's k is in the reciprocal vectors of the cell that is given.", "The gap at 300 K is the ground state's gap without spin–orbit coupling plus the shift, so it has that gap's error.", "The remaining notes are on the crystal's structure and ground state.", "Without spin–orbit coupling, a narrow gap in r²SCAN+rVV10 of a compound of Sb, Te, Hg or Tl can be too wide as well as too narrow."], "structure": {"cell": {"a": 7.07, "b": 4.183, "c": 8.773, "beta": 108.41}, "sites": [["Sr", "2e", 0.1887, 0.25, 0.3686], ["Sr", "2e", 0.1959, 0.25, 0.9686], ["Zn", "2e", 0.5505, 0.25, 0.7585], ["Sb", "2e", 0.6801, 0.25, 0.3012], ["N", "2e", 0.8326, 0.25, 0.8318]], "relaxed_in": "r²SCAN+rVV10", "starting_structure": "a calculated one from the Alexandria database"}, "values": {"slope_at_300_K_meV_per_K": -0.12, "zero_point_shift_meV": -66, "shift_at_300_K_meV": -85, "change_from_0_to_300_K_meV": -19, "band_gap_at_300_K_in_r²SCAN+rVV10_eV": 0.57, "by_vibrations_at_a_fixed_lattice": {"slope_at_300_K_meV_per_K": -0.17, "zero_point_shift_meV": -70, "shift_at_300_K_meV": -100}, "by_thermal_expansion": {"slope_at_300_K_meV_per_K": 0.05, "zero_point_shift_meV": 4, "shift_at_300_K_meV": 15}, "valence_edge_at_a_fixed_lattice": {"at": "Γ", "slope_at_300_K_meV_per_K": -0.01, "zero_point_shift_meV": 24, "shift_at_300_K_meV": 21}, "conduction_edge_at_a_fixed_lattice": {"at": "a point near k = (0.32, 0.5, −0.24)", "slope_at_300_K_meV_per_K": -0.17, "zero_point_shift_meV": -45, "shift_at_300_K_meV": -80}, "frohlich_coupling": {"hole": 0.8, "electron": 1.1}, "frohlich_binding_meV": {"hole": 26, "electron": 37}, "frohlich_mass_m_e": {"hole": 0.35, "electron": 0.72}, "mean_electronic_permittivity": 8.1, "mean_static_permittivity": 16.6, "mean_polar_phonon_meV": 33, "mean_phonon_meV": 22, "rms_displacement_along_one_axis_pm": {"N": {"0 K": 6.5, "300 K": 10.2}, "Zn": {"0 K": 4.5, "300 K": 9.9}, "Sr": {"0 K": 4.3, "300 K": 9.6}, "Sb": {"0 K": 3.9, "300 K": 9.2}}, "volume_change_in_a_learned_potential_percent": {"0 K": 0.6, "300 K": 1.79}, "axes_change_at_300_K_in_a_learned_potential_percent": {"a": 0.73, "b": 0.4, "c": 0.94}}, "ground_state": {"method": "r²SCAN+rVV10", "program": "our DFT code", "energy_above_hull_meV_per_atom": 0, "band_gap_eV": 0.66, "band_gap_with_spin_orbit_eV": 0.64, "magnetic_order": "none"}, "notes_on_the_results": {"notes": ["A second learned potential, PET-MAD, gives its own expansion, likewise of a structure that it relaxed, which moves the gap by +12 meV at 0 K and +34 meV at 300 K, with a slope of +0.102 meV/K.", "Halving that mesh moves the shifts at 0 and 300 K by 17 and 7 meV, and the slope by 0.05 meV/K.", "In VASP's runs for the vibrations, the gap between the wave vectors of the ground state's edges is 0.69 eV before any shift."]}, "run_times": {"this_property": ["Our DFT code, r²SCAN single point (10 atoms, 96 k-points): 10 s on 4 vCPUs (Intel Xeon).", "Our DFT code, r²SCAN DFPT permittivity and Born charges with their ground state (10 atoms, 96 k-points, 1,280-point k-mesh for the field's response in a reduced basis): 4.3 min on 16 vCPUs (Intel Xeon).", "The learned potential PET-OMAD, relaxation, and quasi-harmonic phonons in supercells (10-atom unit cell): 86 s on 4 vCPUs (AMD EPYC).", "Our DFT code, r²SCAN+rVV10 single point, 7 runs (10 atoms, 144 k-points): 28 to 32 s each on 4 vCPUs (Intel Xeon), summing to 3.4 min.", "Our DFT code, r²SCAN+rVV10 single point with band energies, 7 runs (10 atoms, 96 k-points, bands at 49 k-points): 8 to 11 s each on 16 vCPUs (Intel Xeon), summing to 62 s.", "Our DFT code, r²SCAN+rVV10 single point with band energies, 2 runs (10 atoms, 96 k-points): 18 s (bands at 1 k-point) and 20 s (bands at 6 k-points) on 4 vCPUs (AMD EPYC).", "The learned potential PET-MAD, relaxation, and quasi-harmonic phonons in supercells (10-atom unit cell): 2.4 min on 4 vCPUs (AMD EPYC)."]}}